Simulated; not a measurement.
{"formula": "CuPuCl6", "space_group": "C2/m", "property": "magnetic ground state among collinear orders", "method": {"name": "r²SCAN+rVV10", "program": "dft", "known_error": "On compounds of Ce, Yb and the actinides in our tests, it told rightly whether a magnet has a net moment or is an antiferromagnet in 29 of 41, and gave moments to 30 of 43 that have no magnetic order."}, "notes": ["The moments are spins alone, and a site's is that within a sphere whose radius is about 0.4 of its atom's shortest bond.", "A label such as Cl1 counts that element's sites, in the structure's order.", "The values with spin–orbit coupling rest on a further run, with no atom moved and the spins started along c. All the others leave it out. A small change in an actinide's spin doesn't show that the coupling matters little.", "r²SCAN binds monovalent Cu in halides too weakly against divalent Cu and the metal, by 0.3 to 0.5 eV for each Cu atom in our tests against measurement. So it makes the real CuCl, CuBr and CuI unstable, and halides with less Cu too stable.", "A partly filled 5f shell has several states in r²SCAN, and a calculation can end in one that is up to 0.1 eV per atom above the lowest, with another gap and another ranking of the magnetic orders.", "The moments on plutonium are the spins alone, without the orbital moment, which opposes the spin and is usually as large or larger. The real moments on plutonium, and their order, may be quite different, or they may vanish.", "r²SCAN puts the filled 5f levels of plutonium too high and the empty ones too low, so the real gap may be much wider than r²SCAN's, as it was by 1.5 to 2 eV in our tests of three dioxides.", "With spin–orbit coupling a gap in r²SCAN+rVV10 is usually too narrow, so it needn't be nearer the real one than the gap without."], "caution": "Some of these results are doubtful; see the notes after them.", "values": {"magnetic_order": "ferrimagnetic", "kind_of_order_is_decided_in_this_method": true, "net_moment_μB_per_formula_unit": 3.0, "magnetisation_T": 0.17, "site_moments_μB": {"Cu": -0.58, "Pu": 3.9, "Cl1": -0.06, "Cl2": -0.11}, "with_spin_orbit": {"sizes_of_spin_moments_μB": {"Cu": 0.58, "Pu": 3.7}, "net_spin_moment_μB_per_formula_unit": 2.86}, "without_it_on_the_same_k_points": {"sizes_of_spin_moments_μB": {"Cu": 0.58, "Pu": 3.9}, "net_spin_moment_μB_per_formula_unit": 3.0}, "list_of_orders": [{"order": "the ground state's order (spins opposed in all of the Cu–Pu pairs at 3.67 Å, all at 5.29 Å, all at 6.17 Å and none of the Cu–Cu pairs at 6.18 Å)", "energy_meV_per_magnetic_atom": 0}, {"order": "spins opposed in all of the Cu–Pu pairs at 3.67 Å, all at 5.29 Å, none at 6.17 Å and all of the Cu–Cu pairs at 6.18 Å", "energy_meV_per_magnetic_atom": 0.5}, {"order": "spins opposed in all of the Cu–Pu pairs at 3.67 Å, none at 5.29 Å, half at 6.17 Å and half of the Cu–Cu pairs at 6.18 Å", "energy_meV_per_magnetic_atom": 6.2}]}, "structure": {"cell": {"a": 6.458, "b": 10.533, "c": 6.417, "beta": 110.4}, "sites": [["Cu", "2a", 0, 0, 0], ["Pu", "2d", 0, 0.5, 0.5], ["Cl", "4i", 0.2655, 0, 0.7441], ["Cl", "8j", 0.2133, 0.1572, 0.2243]], "relaxed_in": "r²SCAN+rVV10", "starting_structure": "a calculated one from the Alexandria database"}, "ground_state": {"method": "r²SCAN+rVV10", "program": "dft", "energy_above_hull_meV_per_atom": 49}, "notes_on_the_results": {"notes": ["By their coarse meshes of k-points, the list's energies can be several meV off.", "Spins are opposed in all of the Cu–Pu pairs at 3.67 Å and in all at 5.29 Å. The pairs that Cl bridges at over 140° are Cu–Cl–Pu at 5.29 Å (178°), all opposed.", "This is the lowest state found from 14 collinear starts. The list's distances and energies, per Cu or Pu atom, are from rougher runs with fewer k-points, on the structure relaxed from parallel spins. Some spins of a parallel start turned over by themselves, so there is no relaxed parallel state to compare with. The list leaves out further states, from +8.4 up."]}}